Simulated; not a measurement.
{"formula": "La5Co2Ga", "space_group": "I4/mcm", "property": "magnetic moments under pressure", "method": {"name": "r²SCAN, from cells of slightly less and more volume with the shape and atoms relaxed, at 0 K", "program": "dft", "known_error": "In our tests of r²SCAN on three strongly magnetic metals, the net moment's fall with pressure was within 12% of the measured one in two of them, but three times too small in YFe₂, and in 29 crystals whose d ln m/d ln V was 1 or more, another meta-GGA found no magnetic order in half, and typically differed by a factor of two in the rest."}, "notes": ["The remaining notes are on the crystal's structure and ground state.", "r²SCAN puts the magnetic metals Cr, Fe and Co too low in energy beside many of their compounds, so one that has been made can seem unstable, most of all where that element is among its competing phases.", "r²SCAN can give a metal moments that are too large, or that the real one lacks, and can choose the wrong order."], "values": {"log_moment_slope_with_log_volume": 2.48, "hydrostatic_bulk_modulus_GPa": 41.9}, "structure": {"cell": {"a": 8.005, "c": 13.36}, "sites": [["La", "4c", 0, 0, 0], ["La", "16l", 0.1604, 0.6604, 0.1389], ["Co", "8h", 0.3677, 0.8677, 0], ["Ga", "4a", 0, 0, 0.25]], "relaxed_in": "r²SCAN", "starting_structure": "a calculated one from the Alexandria database"}, "ground_state": {"method": "r²SCAN", "program": "dft", "energy_above_hull_meV_per_atom": 75, "magnetic_order": "antiferromagnetic"}, "notes_on_the_results": {"notes": ["With 2% less and more volume (steps of 0.02 in ln V), and the shape and atoms relaxed, in the same magnetic order, the pressure changes by +0.87 and −0.81 GPa, which is a bulk modulus of 41.9 GPa. Each 1% of volume changes a by 0.34% and c by 0.32%.", "The integral of the spin density's size, which is 0.59 μB per atom, changes by −5.03% when squeezed and by +4.90% when stretched, so d ln m/d ln V is 2.48."]}, "run_times": {"this_property": ["r²SCAN relaxation in a fixed cell, 5 runs (32 atoms, 100 k-points, spin-polarised): from 27 s (1 step) to 1.8 min (3 steps) on 16 vCPUs, summing to 5.1 min."]}}